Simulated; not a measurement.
{"formula": "CoNi12Rh3", "space_group": "P4/mmm", "property": "magnetic ground state among collinear orders", "method": {"name": "r²SCAN", "program": "dft", "known_error": "On metals of V to Ni other than oxides and halides in our tests, it told rightly whether a magnet has a net moment or is an antiferromagnet in 82 of 96, made strong magnets' net moments 14% too large on average, and gave moments to 13 of 22 that have no magnetic order. Its competing phases and elements may have used any of our builds. Put on one zero, their energies agreed within 0.13 meV per atom in nine of ten, but about one magnetic run in fifty ended in another state."}, "notes": ["The moments are spins alone, and a site's is that within a sphere whose radius is about 0.4 of its atom's shortest bond.", "A label such as Ni1 counts that element's sites, in the structure's order.", "Moments that are too large can reverse the polarisation's sign, as they do in iron.", "r²SCAN puts the magnetic metals Cr, Fe and Co too low in energy beside many of their compounds, so one that has been made can seem unstable, most of all where that element is among its competing phases.", "In our tests r²SCAN made most magnetic metals' net moments too large, a few by over half. A weak moment can be several times too large, and even a large one may not be real."], "caution": "Some of these results are doubtful; see the notes after them.", "structure": {"cell": {"a": 3.578, "c": 14.145}, "sites": [["Co", "1a", 0, 0, 0], ["Ni", "1c", 0.5, 0.5, 0], ["Ni", "1d", 0.5, 0.5, 0.5], ["Ni", "2h", 0.5, 0.5, 0.2464], ["Ni", "4i", 0, 0.5, 0.1181], ["Ni", "4i", 0, 0.5, 0.3727], ["Rh", "1b", 0, 0, 0.5], ["Rh", "2g", 0, 0, 0.2451]], "relaxed_in": "r²SCAN", "starting_structure": "a calculated one from the Alexandria database"}, "values": {"magnetic_order": "ferromagnetic", "kind_of_order_is_decided_in_this_method": true, "net_moment_μB_per_formula_unit": 14.59, "magnetisation_T": 0.94, "site_moments_μB": {"Co": 2.06, "Ni1": 0.77, "Ni2": 0.99, "Ni3": 0.92, "Ni4": 0.89, "Ni5": 0.97, "Rh1": 0.84, "Rh2": 0.84}, "spin_polarisation_at_fermi_level_percent": -77, "list_of_orders": [{"order": "parallel spins", "energy_meV_per_magnetic_atom": 0}, {"order": "spins opposed in none of the Co–Ni4 pairs at 2.45 Å and all of the Ni4–Rh2 pairs at 2.54 Å (0.3 to 0.8 μB on Rh)", "energy_meV_per_magnetic_atom": 52}, {"order": "spins opposed in all of the Co–Ni4 pairs at 2.45 Å and none of the Ni4–Rh2 pairs at 2.54 Å (1.6 μB on Co)", "energy_meV_per_magnetic_atom": 58}]}, "ground_state": {"method": "r²SCAN", "program": "dft", "energy_above_hull_meV_per_atom": 17}, "notes_on_the_results": {"notes": ["By their coarse meshes of k-points, the list's energies can be several meV off.", "The polarisation is averaged over about 0.1 eV, and is negative since it favours the minority spin.", "This is the lowest state found from 50 collinear starts. The list's distances and energies, per Co or Ni atom, are from rougher runs with fewer k-points, on the structure relaxed from parallel spins. With the two compared states relaxed and with the full k-points, the best other state lies 49 meV per Co or Ni atom higher. The list leaves out further states, from +112 up.", "The ground state leaves out spin–orbit coupling, which is strong on Rh, and can change or remove the moments, and with them the order and any gap."]}}